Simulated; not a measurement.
{"formula": "In4Se3S", "space_group": "Pmn2_1", "property": "refractive index and optical absorption", "method": {"name": "r²SCAN+rVV10 by independent particles, moved to HSE06's gap, without excitons, local fields, phonons or spin–orbit coupling", "program": "dft", "known_error": "In our tests on 54 crystals with direct gaps over 1.2 eV, it missed the refractive index measured below the gap by 3% on average, while Abbe numbers were about a quarter too high, and absorption near the edge was often only half the measured."}, "notes": ["Local fields would lower the index and the absorption most for light polarised perpendicular to its layers. In our tests on four layered semiconductors, that index less the one within the layers was 0.2 to 0.6 too high, so a large birefringence may be half the real one, and a small one many times too small or of the wrong sign.", "The onsets share the error of HSE06's gap. In our tests on 150 semiconductors to which it gave 1 to 4 eV, HSE06 missed the measured gap by 0.3 eV on average, and was up to about 1 eV too narrow in ionic ones.", "Coordinates of k are in the reciprocal axes of the conventional cell."], "caution": "Some of these results are doubtful; see the notes after them.", "structure": {"cell": {"a": 8.014, "b": 9.807, "c": 6.536}, "sites": [["In", "2a", 0, 0.1544, 0], ["In", "2a", 0, 0.8393, 0.4687], ["In", "4b", 0.2473, 0.6284, 0.9502], ["Se", "2a", 0, 0.2225, 0.5519], ["Se", "4b", 0.2502, 0.6271, 0.5495], ["S", "2a", 0, 0.762, 0.0514]], "relaxed_in": "r²SCAN+rVV10", "starting_structure": "a calculated one from the Alexandria database"}, "values": {"refractive_index_at_long_wavelengths": 2.65, "electronic_permittivity": 7.02, "refractive_index_at_589_nm": 3.26, "refractive_index_at_589_nm_by_polarisation": {"along a": 3.47, "along b": 3.39, "along c": 2.89}, "birefringence_at_long_wavelengths": 0.203, "birefringence_at_589_nm": 0.584, "abbe_number": null, "onset_of_direct_absorption_at_1_per_μm_eV": 2.03, "onset_above_band_gap_eV": 0.65, "onset_of_direct_absorption_at_10_per_μm_eV": 2.24, "direct_absorption_at_589_nm_per_μm": 2.1, "efficiency_of_an_ideal_solar_cell_0.5_μm_thick_by_direct_absorption_percent": 14.8}, "ground_state": {"method": "r²SCAN+rVV10", "program": "dft", "energy_above_hull_meV_per_atom": 149, "magnetic_order": "none"}, "notes_on_the_results": {"notes": ["Every transition is moved up by 0.41 eV, which makes the least direct gap 1.48 eV, as in HSE06. The band gap in HSE06 is 1.38 eV, and without phonons nothing is absorbed between the two.", "The transition across r²SCAN+rVV10's least direct gap, at the zone-boundary point k = (0, 0.5, 0), is forbidden or nearly so: its Kane energy 2|p|²/m is under 0.01 eV. The first transition at that point whose mean Kane energy is 1 eV or more lies 0.90 eV higher.", "Direct absorption that is under 1 per μm, but can still matter in a thick piece, begins at the least direct gap of 1.48 eV.", "Some polarisation reaches 1 per μm at 1.92 eV, and at 2.32 eV all of them do, a spread of 0.40 eV. By axis, it is first reached at 1.92 eV along a, 2.14 eV along b and 2.32 eV along c.", "Up to 8 eV, the mean ε₂, smoothed by 0.1 eV, has peaks of 8.8 at 4.1 eV and 10 at 5.1 eV.", "Light of 589 nm lies above the direct gap, so the index there is the real part of a complex one, which we haven't tested and which can change fast with the wavelength. The mean index rises by 0.1423 from 656 to 486 nm, for an Abbe number of 15.9, which doesn't count, since the crystal absorbs at or near those wavelengths.", "Sunlight (AM1.5G) offers 33.5 mA/cm² above the band gap of 1.38 eV, of which a film 500 nm thick on a mirror, with no reflection at its front, absorbs 15.1 by direct transitions. With only the radiative loss of a perfect absorber with that gap, a film's efficiency would be 14.8%.", "The remaining notes are on the crystal's structure and ground state.", "At its size, the gap in r²SCAN+rVV10 is typically 20 to 40% too narrow, by our tests, and can be under half the real one."]}, "run_times": {"this_property": ["HSE06 single point with band energies (16 atoms, 36 k-points, bands at 8 k-points): 40 s on 32 vCPUs (AMD EPYC).", "r²SCAN+rVV10 single point with independent-particle optics (16 atoms, 72 k-points, 36-point k-mesh for the optics, 195 bands, k·p interpolation between the k-points): 2.5 min on 4 vCPUs (AMD EPYC).", "r²SCAN+rVV10 single point with independent-particle optics (16 atoms, 72 k-points, 1 k-point for the optics, 27 empty bands): 32 s on 16 vCPUs (AMD EPYC).", "Together these used 40 vCPU-minutes."]}}